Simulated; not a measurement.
{"formula": "C21H14N4", "space_group": "P-1", "property": "refractive index and optical absorption", "method": {"name": "r²SCAN+rVV10 by independent particles, moved to HSE06's gap, without excitons, local fields, phonons or spin–orbit coupling", "program": "dft", "known_error": "In our tests on three crystals of molecules or rare-gas atoms the refractive index was 6 to 9% too high, partly because their relaxed cells are denser than the measured ones."}, "notes": ["Local fields, which are strong in a molecule or a molecular ion, would lower the index most along its bonds, and can halve the birefringence.", "The onsets rest on HSE06's gap, which is too narrow in such crystals, and leave out excitons, which lower a real edge and so take back much of that error, or reverse it. In our two tests, that gap lay 0.3 and 0.4 eV above the measured edge of absorption.", "Coordinates of k are in the reciprocal axes of the conventional cell.", "The remaining notes are on the crystal's structure and ground state.", "In a crystal of molecules, the gap in r²SCAN+rVV10 was typically 35 to 45% narrower than by G₀W₀ in our tests."], "values": {"refractive_index_at_long_wavelengths": 1.74, "electronic_permittivity": 3.03, "refractive_index_at_589_nm": 1.78, "refractive_index_at_589_nm_by_polarisation": {"at 49° from a": 1.63, "at 23° from c": 1.79, "at 40° from b": 1.92}, "birefringence_at_long_wavelengths": 0.252, "birefringence_at_589_nm": 0.295, "abbe_number": 24, "onset_of_direct_absorption_at_1_per_μm_eV": 4.35, "onset_above_band_gap_eV": 0.07, "onset_of_direct_absorption_at_10_per_μm_eV": 4.43, "direct_absorption_at_589_nm_per_μm": 0, "efficiency_of_an_ideal_solar_cell_0.5_μm_thick_by_direct_absorption_percent": 0.0}, "structure": {"cell": {"a": 7.531, "b": 9.318, "c": 12.299, "alpha": 92.13, "beta": 99.44, "gamma": 102.5}, "sites": [["C", "2i", 0.0087, 0.0007, 0.2337], ["C", "2i", 0.0599, 0.3455, 0.3161], ["C", "2i", 0.0567, 0.5619, 0.7384], ["C", "2i", 0.0977, 0.4491, 0.6754], ["C", "2i", 0.141, 0.5896, 0.8497], ["C", "2i", 0.143, 0.936, 0.4051], ["C", "2i", 0.1898, 0.2904, 0.2772], ["C", "2i", 0.1857, 0.0144, 0.3081], ["C", "2i", 0.2156, 0.364, 0.7226], ["C", "2i", 0.2167, 0.8097, 0.1742], ["C", "2i", 0.2446, 0.2122, 0.086], ["C", "2i", 0.2611, 0.5059, 0.8965], ["C", "2i", 0.2627, 0.3345, 0.1735], ["C", "2i", 0.2794, 0.1857, 0.3478], ["C", "2i", 0.2982, 0.3924, 0.8334], ["C", "2i", 0.3188, 0.9352, 0.251], ["C", "2i", 0.3221, 0.096, 0.0909], ["C", "2i", 0.4429, 0.0497, 0.1871], ["C", "2i", 0.4413, 0.8794, 0.336], ["C", "2i", 0.4416, 0.8352, 0.7263], ["C", "2i", 0.4838, 0.2192, 0.3519], ["H", "2i", 0.0337, 0.3165, 0.3978], ["H", "2i", 0.0342, 0.427, 0.5889], ["H", "2i", 0.1158, 0.6791, 0.8993], ["H", "2i", 0.1568, 0.2205, 0.0081], ["H", "2i", 0.1949, 0.4182, 0.1378], ["H", "2i", 0.2442, 0.2764, 0.6728], ["H", "2i", 0.25, 0.1994, 0.4308], ["H", "2i", 0.29, 0.0204, 0.0174], ["H", "2i", 0.3254, 0.5298, 0.9828], ["H", "2i", 0.2946, 0.8065, 0.726], ["H", "2i", 0.3908, 0.3261, 0.8703], ["H", "2i", 0.4097, 0.3872, 0.1984], ["H", "2i", 0.4331, 0.7026, 0.5821], ["H", "2i", 0.4663, 1.0114, 0.8455], ["N", "2i", 0.1111, 0.8749, 0.4819], ["N", "2i", 0.135, 0.0131, 0.8204], ["N", "2i", 0.1497, 0.7138, 0.1082], ["N", "2i", 0.4605, 0.1667, 0.5998]], "relaxed_in": "r²SCAN+rVV10", "starting_structure": "a measured one from the Crystallography Open Database"}, "ground_state": {"method": "r²SCAN+rVV10", "program": "dft", "energy_above_hull_meV_per_atom": 359, "magnetic_order": "none"}, "notes_on_the_results": {"notes": ["Every transition is moved up by 0.83 eV, which makes the least direct gap 4.32 eV, as in HSE06. The band gap in HSE06 is 4.28 eV, and without phonons nothing is absorbed between the two.", "The transition across r²SCAN+rVV10's least direct gap, at the zone-boundary point k = (0.5, −0.5, 0), is forbidden or nearly so: its Kane energy 2|p|²/m is under 0.01 eV. The first transition at that point whose mean Kane energy is 1 eV or more lies 0.19 eV higher.", "Some polarisation reaches 1 per μm at 4.33 eV, and at 4.99 eV all of them do, a spread of 0.66 eV. The first polarisation lies at 26° from a and the last at 48° from b, 80° apart.", "Up to 11 eV, the mean ε₂, smoothed by 0.1 eV, has 6 peaks, of which the lowest in energy and the most prominent are 2.8 at 4.6 eV, 2.4 at 5.8 eV, 2.3 at 6.2 eV and 2.7 at 7.9 eV.", "The remaining notes are on the crystal's structure and ground state.", "Its volume ends 5% smaller than in the measured structure from which it began. The calculation leaves out thermal and zero-point expansion."]}, "run_times": {"this_property": ["HSE06 single point with band energies (78 atoms, 8 k-points, bands at 4 k-points): 25 s on 32 vCPUs (AMD EPYC).", "r²SCAN+rVV10 single point with independent-particle optics (78 atoms, 24 k-points, 12-point k-mesh for the optics, 313 bands, k·p interpolation between the k-points): 76 s on 16 vCPUs (Intel Xeon).", "r²SCAN+rVV10 single point with independent-particle optics (78 atoms, 24 k-points, 1 k-point for the optics, 111 empty bands): 59 s on 16 vCPUs (AMD EPYC).", "Together these used 49 vCPU-minutes."]}}